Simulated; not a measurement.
{"formula": "CdGa4As4Se", "space_group": "R3m", "property": "point defect", "of": {"defect": "Li on Cd's site"}, "method": {"name": "DD-RSH-CAM supercell at one k-point, with the atoms held where r²SCAN left them after a search in PBEsol, and corrected for its size", "program": "VASP 6.6.1, with our DFT code for the band gap and the permittivities, and pydefect 0.10.1 for the correction", "known_error": "Four deep acceptors' levels were 0.4 to 1.2 eV deeper than measured."}, "notes": ["Charges from +1 to −1 were calculated, in a supercell of 70 atoms whose images lie 10.7 Å apart. There, at one mean-value k-point, away from Γ, VASP relaxed eight defect structures with PBEsol, and then, with r²SCAN, the best at each charge that the defect held. A relaxation stops, often at its first step in the second functional, once it is predicted to gain under 4 meV more in the first or 8 meV in the second, and that gain is counted. One that runs out of steps may have up to 50 meV left. The size correction (after Kumagai and Oba) uses a static permittivity of 13.3 to 13.4 by axis.", "Only the nearest neighbours are listed, so longer bonds may be left out."], "caution": "Some of these results are doubtful; see the notes after them.", "structure": {"cell": {"a": 4.042, "c": 50.452}, "sites": [["Cd", "3a", 0, 0, 0], ["Ga", "3a", 0, 0, 0.1964], ["Ga", "3a", 0, 0, 0.4004], ["Ga", "3a", 0, 0, 0.5941], ["Ga", "3a", 0, 0, 0.7984], ["As", "3a", 0, 0, 0.0513], ["As", "3a", 0, 0, 0.2453], ["As", "3a", 0, 0, 0.4493], ["As", "3a", 0, 0, 0.8473], ["Se", "3a", 0, 0, 0.6422]], "relaxed_in": "r²SCAN", "starting_structure": "a calculated one from the Materials Project"}, "values": {"host_band_gap_eV": 1.29, "stable_charges": [0, -1], "transition_levels": [{"charges": "0/-1", "above_valence_band_eV": null, "below_conduction_band_eV": null}]}, "ground_state": {"method": "r²SCAN", "program": "our DFT code", "energy_above_hull_meV_per_atom": 24, "magnetic_order": "none"}, "notes_on_the_results": {"notes": ["VASP then ran DD-RSH-CAM on two of the defect's structures and on the perfect cell, with the atoms held. Those are the states that were stable in r²SCAN or might become so, and the hybrid hasn't tested any other charge. The valence-band top is the perfect cell's highest level, moved by r²SCAN's step from its k-point to the true top, and the gap of 1.3 eV is DD-RSH-CAM's by our DFT code. DD-RSH-CAM's share of exact exchange falls from 100% at short range to 9% at long range, which is the inverse of the crystal's electronic permittivity, and is half way between at 0.4 Å.", "A carrier is widely spread in the hybrid. In so small a cell its exchange with itself and the size correction then make its level too deep, so that isn't settled. In our tests such acceptors came out 0.15 to 0.35 eV deeper than measured.", "As the Fermi level rises through the gap, the defect's charge goes from 0 to −1. (0/−1) isn't settled, and came out 0.15 eV above the valence-band top and 1.15 eV below the conduction-band bottom. No positive state was found to be stable in the gap.", "Counting from the valence-band top, the study from r²SCAN's energies, in HSE06's gap of 1.1 eV, has (0/−1) shallow, about 0.036 eV from the valence-band top by a hydrogen-like model.", "At a charge of −1, it has 3 Se at 2.46 Å and 1 As at 2.54 Å, where Cd had 1 As at 2.59 Å and 3 Se at 2.64 Å. At a charge of 0, with one unpaired electron and 51% of the atoms' spin on seven As, it has 3 Se at 2.45 Å and 1 As at 2.56 Å, where Cd had 1 As at 2.59 Å and 3 Se at 2.64 Å.", "At a charge of 0 a carrier has a wide orbital, which in so small a cell gains up to 0.14 eV too much by exchange with itself, so it may be bound that much less.", "The remaining notes are on the crystal's structure and ground state.", "At its size, the gap in r²SCAN is typically 20 to 40% too narrow, by our tests, and can be under half the real one."]}, "run_times": {"this_property": ["Our DFT code, r²SCAN DFPT permittivity and Born charges with their ground state (10 atoms, 196 k-points, further k-points of its own for the field's response): 8.5 min on 4 vCPUs (Intel Xeon 6975P-C).", "Our DFT code, RPA@r²SCAN dielectric matrix at one q-point with its ground state (10 atoms, 4 k-points, 993 empty bands, 150 eV screening cutoff): 18 s on 16 vCPUs (AMD EPYC).", "Our DFT code, DD-RSH-CAM single point (10 atoms, 100 k-points): 74 min on 16 vCPUs (AMD EPYC).", "Our DFT code, DD-RSH-CAM's screened stand-in single point with band energies (10 atoms, 100 k-points, bands at 1 k-point): 87 min on 16 vCPUs (Intel Xeon).", "Our DFT code, r²SCAN single point (10 atoms, 49 k-points): 10 s on 4 vCPUs (AMD EPYC).", "Our DFT code, HSE06 single point with band energies (10 atoms, 100 k-points, bands at 1 k-point): 60 min on 16 vCPUs (AMD EPYC).", "Our DFT code, r²SCAN single point with band energies (10 atoms, 100 k-points, bands at 4 k-points): 12 s on 4 vCPUs (AMD EPYC).", "Our DFT code, r²SCAN DFPT Γ-point phonons, permittivity and Born charges with their ground state (10 atoms, 196 k-points, further k-points of its own for the field's response): 2.5 min on 16 vCPUs (AMD EPYC).", "pydefect, finite-size charge corrections, 8 runs: 2 to 3 s each on 4 vCPUs (AMD EPYC), summing to 17 s.", "Its runs, timed or not, include those on the perfect crystal, and the semilocal search for the defect's structures."]}}